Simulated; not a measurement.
{"formula": "Pb2Cu10O4(SeO3)4Cl7", "space_group": "Cm", "property": "band gap", "method": {"name": "HSE06, without phonons or spin–orbit coupling, but for the values that name the coupling", "program": "dft", "known_error": "In our tests on nine magnetic oxides of copper, HSE06's gap was always wider than the measured one, by 1.4 eV on average."}, "notes": ["The least direct gap is taken within one spin.", "Excitations within a partly filled d shell can absorb light far below this gap.", "That is with the moments along c, and is only an estimate, since a magnet's band edges may be other states in the two methods.", "Coordinates of k are in the reciprocal axes of the conventional cell.", "The remaining notes are on the crystal's structure and ground state.", "r²SCAN binds monovalent Cu in oxides too weakly against divalent Cu and the metal, by about 0.1 eV for each Cu atom in our test against measurement. So it makes Cu₂O unstable against CuO and Cu, though the real one is stable. r²SCAN binds monovalent Cu in halides too weakly against divalent Cu and the metal, by 0.3 to 0.5 eV for each Cu atom in our tests against measurement. So it makes the real CuCl, CuBr and CuI unstable, and halides with less Cu too stable.", "r²SCAN+rVV10 can choose the wrong magnetic order, or give one to a crystal that really has none."], "caution": "The crystal's structure or ground state is in some doubt; see the notes after the results.", "structure": {"cell": {"a": 18.408, "b": 6.154, "c": 12.612, "beta": 110.13}, "sites": [["Pb", "2a", 0, 0, 0], ["Pb", "2a", 0.4515, 0, 0.6821], ["Cu", "2a", 0.1521, 0, 0.8798], ["Cu", "2a", 0.2983, 0, 0.8013], ["Cu", "2a", 0.6243, 0, 0.4824], ["Cu", "2a", 0.7251, 0, 0.84], ["Cu", "2a", 0.7258, 0, 0.3408], ["Cu", "2a", 0.8262, 0, 0.1971], ["Cu", "4b", 0.1765, 0.2406, 0.1156], ["Cu", "4b", 0.2748, 0.2441, 0.5695], ["Se", "2a", 0.1246, 0, 0.6048], ["Se", "2a", 0.3265, 0, 0.0759], ["Se", "2a", 0.5436, 0, 0.1829], ["Se", "2a", 0.9071, 0, 0.4987], ["Cl", "2a", 0.0232, 0, 0.775], ["Cl", "2a", 0.2223, 0, 0.3295], ["Cl", "2a", 0.4276, 0, 0.9062], ["Cl", "2a", 0.5034, 0, 0.4773], ["Cl", "2a", 0.6301, 0, 0.8953], ["Cl", "2a", 0.82, 0, 0.7843], ["Cl", "2a", 0.9475, 0, 0.204], ["O", "2a", 0.1348, 0, 0.0195], ["O", "2a", 0.1831, 0, 0.7457], ["O", "2a", 0.2677, 0, 0.9348], ["O", "2a", 0.3166, 0, 0.6622], ["O", "2a", 0.6132, 0, 0.3119], ["O", "2a", 0.7201, 0, 0.1905], ["O", "2a", 0.731, 0, 0.4912], ["O", "2a", 0.838, 0, 0.3695], ["O", "4b", 0.0724, 0.2864, 0.1192], ["O", "4b", 0.1655, 0.2126, 0.5611], ["O", "4b", 0.2856, 0.2134, 0.1189], ["O", "4b", 0.3781, 0.286, 0.5622]], "relaxed_in": "r²SCAN+rVV10", "starting_structure": "a measured one from the Crystallography Open Database"}, "values": {"band_gap_eV": 2.59, "gap_type": "between opposite spins", "valence_top_at": "zone-boundary point k = (0.5, 0.5, 0)", "conduction_bottom_at": "zone-boundary point k = (1, 0, 0)", "least_direct_gap_eV": 2.78, "least_direct_gap_at": "zone-boundary point k = (0.5, 0.5, 0)", "band_gap_with_spin_orbit_eV": 2.58, "sizes_of_the_largest_moments_within_atomic_spheres_μB": {"Cu": 0.74, "O": 0.19}}, "ground_state": {"method": "r²SCAN+rVV10", "program": "dft", "energy_above_hull_meV_per_atom": 24, "band_gap_eV": 0.63, "band_gap_with_spin_orbit_eV": 0.62, "magnetic_order": "ferrimagnetic", "kind_of_order_is_decided_in_this_method": false}, "notes_on_the_results": {"notes": ["The valence top is in the minority spin, and the conduction bottom in the other.", "The gap with spin–orbit coupling is HSE06's, less the 0.01 eV that the coupling takes from the gap in r²SCAN+rVV10 on this structure.", "The coupling changes the ground state's gap by at most a third, and on average narrows its direct gaps by under a third of the least one, so the bands are taken not to be inverted by it.", "The remaining notes are on the crystal's structure and ground state.", "The crystal's relaxation began in space group C2/m with 39 atoms in the primitive cell, and didn't keep that symmetry.", "The magnetic order is undecided, since the lowest states are too close to rank with confidence.", "The ground state's band edges weren't searched for again with spin–orbit coupling, so its gap with that may be too wide."]}, "run_times": {"this_property": ["HSE06 single point with band energies (39 atoms, 15 k-points, bands at 7 k-points, spin-polarised): 2.5 min on 32 vCPUs (AMD EPYC)."]}}